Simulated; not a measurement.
{"stack_from_the_bottom_up": "Mo(110) | 7 atomic planes of Ti(0001) | Mo(110)", "subject": "The electrical resistance and the adhesion of a thin crystalline layer between two conductors, as at the floor of a via in a chip's wiring.", "series": ["Conductors on both sides of 7 atomic planes of Ti(0001) (what changes is the conductor, and with it the match of the lattices)", "Films of Ti(0001) between two crystals of Mo(110) (what changes is the film's thickness)"], "method": {"structure": "Plane-wave PAW r²SCAN in our DFT code, at 0 K, with a smooth cutoff centred on 450 eV and no spin–orbit coupling. The slab has 248 atoms and 105 Å², with vacuum beyond it and a dipole correction. Its crystals share one plane lattice, at which each bulk was relaxed along the normal. Each lead's outer planes keep that bulk's spacing, and the upper ones move as one block. The rest was relaxed with 8 k-points in the plane and 0.2 eV of Gaussian smearing, without spin.", "search": "The learned potentials PET-MAD-XS and PET-MAD proposed forms, in 360 relaxations and short anneals. Those varied each crystal's translation and twin, and the number of each lead's atoms at its face (by whole formula units), which come from or go to its bulk. 2 of 2 independent searches ended within 0.01 J/m² of PET-MAD's lowest. r²SCAN relaxed 3 forms, and the lowest that kept both leads' crystals whole is given. The faces, their terminations and orientation, and the repeat were chosen, and not searched. The interfaces were kept sharp, so mixing and reaction weren't tried.", "resistance": "Landauer transmission at zero bias between two semi-infinite perfect crystals, from plane-wave PAW DFT in our DFT code, in r²SCAN, PBEsol and LAK (the meta-GGA of Lebeda, Aschebrock and Kümmel), all on one structure. The junction's potential comes from a slab of 398 atoms, with about 15 Å or more of each crystal, k-points that span 38 Å or more, a Gaussian smearing of 0.1 eV and no search for lower electronic states. Each crystal's potential comes from a bulk run of its own. The plane waves fade out smoothly around 450 eV in r²SCAN, 330 eV in PBEsol and 570 eV in LAK. The conductance per area, G, is averaged over the electrons' energies at 300 K, with the atoms at rest, and is summed over 50 inequivalent k-points in r²SCAN, on a fixed mesh of 12×8. With G₁ and G₂ the perfect crystals' ballistic conductances, the specific resistance is 1/G − (1/G₁ + 1/G₂)/2, a formula that takes the arriving electrons' directions to be randomised. 1 fΩ m² is 10⁻¹⁵ Ω m².", "adhesion": "The work of adhesion parts two materials. A bare lead is left with a perfect, pure face, for which any atoms come from or go to its bulk, and a film stays on its other side. The stack has the same layers from both ends, so only its upper side was parted. Each half keeps the stack's plane lattice, and was shaken and relaxed by r²SCAN, with no search for reconstructions. The energies are single points with 18 k-points and 0.15 eV of smearing, extrapolated to none, each with a search for lower electronic states, which tries other magnetic orders in r²SCAN only. PBEsol and RPBE use r²SCAN's structures, scaled evenly to their own mean volume of the two leads."}, "checks_and_errors": {"resistance": "This method missed its lab check. On sharp joins of 27 pairs of elemental metals, the main method differed from the resistances measured in cold, mostly sputtered multilayers by a factor of 1.8 on average, with 16 too high, and several off by over threefold. A magnet counted by a quarter of the sum of its two spins' resistances. Without the 4 pairs that mix most in those samples the mean factor was 1.6. Where two pairs' measurements differ by over 75%, it ordered them rightly 83% of the time. Through a layer of h-BN it was many orders of magnitude under the one measurement, whose transferred sheet may not have been in clean contact. We found no usable measurement for a conducting liner, a residue or a compound's join. As a second code, SIESTA with TBtrans repeated 88 of our smaller junctions in PBEsol, on the same structures and by the same formula. Of those, 53 had a liner or residue, and 81 were drawn at random. It gave no result on 2 more. It hadn't finished 2 more. Our DFT code's whole resistance differed from SIESTA's by a median 1.9%, and by at most 17%.", "adhesion": "Works of adhesion missed our lab check, on 12 similar pairs, nearly all with Cu. Clean cells at 0 K differed from the measurements, most of which were made hot, by 99% of their size on average (10 too high).", "our_tests_of_these_stacks": "In 12 stacks, longer leads with refined k-points moved the resistance by under 4%, but by 9% through graphene. In eight, denser k-points moved the work by under 1%. Relaxing 4 Å more of each lead moved the work by up to 3%, and the resistance by up to 4% in six joins and by 5, 9 and 21% through three crystalline films. In 11 such stacks drawn at random, a search of twice the effort from another seed found a form over 0.01 J/m² lower once, by 0.08 J/m². The match matters more: Mo(001) | TiN(001) | Mo(001) had about three times the resistance and twice the adhesion with Mo[100] along TiN[110], atom for atom, as with their cube axes aligned, at 8:9 cells.", "limits": "The film has no vacancies or grain boundaries, and its atoms are at rest, so it lacks a real film's own resistivity, and its resistance needn't rise with its thickness. A real liner is often amorphous, off its formula or oxidised. A small repeat has no widely spaced misfit dislocations, and fixes the crystals' orientation and strain."}, "layers_in_r²SCAN": {"lower Mo": {"crystal": "bcc", "surface_cells": 15, "principal_strains_in_the_plane_percent": [0.2, -0.5], "strain_along_the_normal_percent": 0.1}, "Ti": {"crystal": "hcp", "surface_cells": 14, "principal_strains_in_the_plane_percent": [0.9, -0.4], "height_from_its_lowest_atom_to_its_highest_A": 13.98, "mean_and_largest_distance_of_an_atom_from_its_crystal's_site_A": [0.1, 0.34], "least_angle_between_its_closest_rows_and_those_of_the_crystal_below_deg": 0}, "upper Mo": {"crystal": "bcc", "surface_cells": 15, "principal_strains_in_the_plane_percent": [0.2, -0.5], "strain_along_the_normal_percent": 0.1, "least_angle_between_its_closest_rows_and_those_of_the_crystal_below_deg": 0}, "atoms_added_to_the_lower_and_the_upper_lead's_perfect_face": [0, 0]}, "resistance": {"by_method": {"r²SCAN": {"specific_resistance_fOhm_m2": 3.77, "conductance_per_fOhm_m2": 0.2154, "perfect_crystal's_ballistic_conductance_per_fOhm_m2": 1.15, "percent_of_channels_reflected": 81.3, "change_in_the_resistance_on_every_other_k_point_percent": 0.0}, "PBEsol": {"specific_resistance_fOhm_m2": 3.51, "conductance_per_fOhm_m2": 0.23, "perfect_crystal's_ballistic_conductance_per_fOhm_m2": 1.2, "percent_of_channels_reflected": 80.8, "change_in_the_resistance_on_every_other_k_point_percent": -0.2}, "LAK": {"specific_resistance_fOhm_m2": 4.15, "conductance_per_fOhm_m2": 0.1977, "perfect_crystal's_ballistic_conductance_per_fOhm_m2": 1.1, "percent_of_channels_reflected": 82.0, "change_in_the_resistance_on_every_other_k_point_percent": -2.1}}, "range_across_methods_as_percent_of_their_mean": 16.7, "what_it_adds_to_a_via_of_10_by_10_nm_in_r²SCAN_ohm": 37.7}, "adhesion": {"Ti | upper Mo": {"work_of_adhesion_J_m2": {"r²SCAN": 4.8, "PBEsol": 5.14, "RPBE": 4.27}, "work_functions_of_the_parted_faces_in_r²SCAN_eV": {"lower half": 4.0, "upper half": 4.55}}}, "with_copper_for_comparison": {"Cu(111) | 7 atomic planes of Ti(0001) | Cu(111)": {"specific_resistance_fOhm_m2": {"r²SCAN": 6.77, "PBEsol": 6.23, "LAK": 7.18}, "work_of_adhesion_J_m2": {"r²SCAN": 3.38, "PBEsol": 3.66, "RPBE": 2.74}}}, "bonds_and_charges_in_r²SCAN": {"lower Mo | Ti": {"spacing_of_the_two_first_layers_A": 2.27, "their_ranges_of_heights_A": [0.09, 0.1], "pairs_of_the_two_materials": {"Mo-Ti": {"shortest_A": 2.65, "within_3.48_A": {"per_nm2": 48.6, "mean_A": 2.95}}}, "atoms_at_the_interface": {"lower Mo": {"Mo": {"atoms": 15}}, "Ti": {"Ti": {"atoms": 14}}}}, "Ti | upper Mo": {"spacing_of_the_two_first_layers_A": 2.27, "their_ranges_of_heights_A": [0.1, 0.09], "pairs_of_the_two_materials": {"Ti-Mo": {"shortest_A": 2.65, "within_3.48_A": {"per_nm2": 48.6, "mean_A": 2.95}}}, "atoms_at_the_interface": {"Ti": {"Ti": {"atoms": 14}}, "upper Mo": {"Mo": {"atoms": 15}}}}, "the leads' deeper relaxed planes": {"lower Mo": {"Mo": {"atoms": 30}}, "upper Mo": {"Mo": {"atoms": 30}}}}, "notes": ["r²SCAN found moments of up to 1.4 μB in the lower half, counting the slab's far faces.", "RPBE found moments of up to 1.0 μB in the lower half, counting the slab's far faces."], "structure": {"about": "The relaxed slab. Its first 30 atoms and its next 30 are perfect crystal, which the lower and the upper lead continue.", "cell_A": [[7.7343, 0.0, 0.0], [0.0, 13.5799, 0.0], [0.0, 0.0, 50.0]], "atoms_A": [["Mo", 5.156, 9.959, 8.731], ["Mo", 0.0, 10.864, 8.731], ["Mo", 2.578, 11.769, 8.731], ["Mo", 5.156, 12.675, 8.731], ["Mo", 0.0, 0.0, 8.731], ["Mo", 2.578, 0.905, 8.731], ["Mo", 5.156, 1.811, 8.731], ["Mo", 0.0, 2.716, 8.731], ["Mo", 2.578, 3.621, 8.731], ["Mo", 5.156, 4.527, 8.731], ["Mo", 0.0, 5.432, 8.731], ["Mo", 2.578, 6.337, 8.731], ["Mo", 5.156, 7.243, 8.731], ["Mo", 0.0, 8.148, 8.731], ["Mo", 2.578, 9.053, 8.731], ["Mo", 6.445, 9.053, 6.5], ["Mo", 1.289, 9.959, 6.5], ["Mo", 3.867, 10.864, 6.5], ["Mo", 6.445, 11.769, 6.5], ["Mo", 1.289, 12.675, 6.5], ["Mo", 3.867, 0.0, 6.5], ["Mo", 6.445, 0.905, 6.5], ["Mo", 1.289, 1.811, 6.5], ["Mo", 3.867, 2.716, 6.5], ["Mo", 6.445, 3.621, 6.5], ["Mo", 1.289, 4.527, 6.5], ["Mo", 3.867, 5.432, 6.5], ["Mo", 6.445, 6.337, 6.5], ["Mo", 1.289, 7.243, 6.5], ["Mo", 3.867, 8.148, 6.5], ["Mo", 1.479, 11.378, 40.522], ["Mo", 6.636, 10.473, 40.522], ["Mo", 4.057, 9.568, 40.522], ["Mo", 1.479, 8.662, 40.522], ["Mo", 6.636, 7.757, 40.522], ["Mo", 4.057, 6.852, 40.522], ["Mo", 1.479, 5.946, 40.522], ["Mo", 6.636, 5.041, 40.522], ["Mo", 4.057, 4.136, 40.522], ["Mo", 1.479, 3.23, 40.522], ["Mo", 6.636, 2.325, 40.522], ["Mo", 4.057, 1.42, 40.522], ["Mo", 1.479, 0.514, 40.522], ["Mo", 6.636, 13.189, 40.522], ["Mo", 4.057, 12.284, 40.522], ["Mo", 2.768, 10.473, 42.753], ["Mo", 0.19, 9.568, 42.753], ["Mo", 5.347, 8.662, 42.753], ["Mo", 2.768, 7.757, 42.753], ["Mo", 0.19, 6.852, 42.753], ["Mo", 5.347, 5.946, 42.753], ["Mo", 2.768, 5.041, 42.753], ["Mo", 0.19, 4.136, 42.753], ["Mo", 5.347, 3.23, 42.753], ["Mo", 2.768, 2.325, 42.753], ["Mo", 0.19, 1.42, 42.753], ["Mo", 5.347, 0.514, 42.753], ["Mo", 2.768, 13.189, 42.753], ["Mo", 0.19, 12.284, 42.753], ["Mo", 5.347, 11.378, 42.753], ["Mo", 1.324, 12.667, 15.382], ["Mo", 3.875, -0.008, 15.4], ["Mo", 6.421, 0.9, 15.397], ["Mo", 1.232, 1.814, 15.377], ["Mo", 3.78, 2.724, 15.371], ["Mo", 6.348, 3.617, 15.404], ["Mo", 1.207, 4.521, 15.427], ["Mo", 3.815, 5.431, 15.437], ["Mo", 6.428, 6.339, 15.442], ["Mo", 1.308, 7.248, 15.441], ["Mo", 3.92, 8.156, 15.432], ["Mo", 6.527, 9.062, 15.419], ["Mo", 1.387, 9.965, 15.401], ["Mo", 3.959, 10.856, 15.366], ["Mo", 6.512, 11.755, 15.354], ["Mo", 2.602, 11.779, 13.17], ["Mo", 5.174, 12.683, 13.151], ["Mo", 0.003, 0.001, 13.144], ["Mo", 2.565, 0.898, 13.15], ["Mo", 5.134, 1.801, 13.169], ["Mo", 7.711, 2.708, 13.19], ["Mo", 2.56, 3.618, 13.202], ["Mo", 5.143, 4.525, 13.213], ["Mo", 7.725, 5.43, 13.224], ["Mo", 2.575, 6.336, 13.226], ["Mo", 5.161, 7.241, 13.224], ["Mo", 0.011, 8.147, 13.219], ["Mo", 2.591, 9.052, 13.207], ["Mo", 5.172, 9.958, 13.191], ["Mo", 0.023, 10.869, 13.182], ["Mo", 3.871, 10.856, 10.959], ["Mo", 6.445, 11.761, 10.953], ["Mo", 1.286, 12.669, 10.951], ["Mo", 3.866, 0.0, 10.953], ["Mo", 6.448, 0.912, 10.953], ["Mo", 1.291, 1.82, 10.956], ["Mo", 3.866, 2.724, 10.961], ["Mo", 6.441, 3.628, 10.968], ["Mo", 1.282, 4.531, 10.972], ["Mo", 3.862, 5.434, 10.974], ["Mo", 6.444, 6.337, 10.975], ["Mo", 1.29, 7.239, 10.975], ["Mo", 3.872, 8.142, 10.972], ["Mo", 6.452, 9.046, 10.969], ["Mo", 1.296, 9.951, 10.966], ["Ti", 0.488, 11.061, 17.636], ["Ti", 3.283, 12.036, 17.648], ["Ti", 6.186, 13.041, 17.705], ["Ti", 1.394, 0.51, 17.735], ["Ti", 4.332, 1.531, 17.684], ["Ti", 7.172, 2.51, 17.664], ["Ti", 2.188, 3.467, 17.664], ["Ti", 4.897, 4.421, 17.679], ["Ti", 7.59, 5.371, 17.686], ["Ti", 2.532, 6.316, 17.687], ["Ti", 5.198, 7.263, 17.687], ["Ti", 0.132, 8.212, 17.683], ["Ti", 2.81, 9.157, 17.672], ["Ti", 5.499, 10.101, 17.65], ["Ti", 7.368, 9.78, 19.975], ["Ti", 2.405, 10.743, 19.958], ["Ti", 5.21, 11.7, 19.95], ["Ti", 0.321, 12.696, 19.948], ["Ti", 3.161, 0.133, 19.944], ["Ti", 5.943, 1.139, 19.966], ["Ti", 0.954, 2.115, 19.999], ["Ti", 3.692, 3.051, 20.006], ["Ti", 6.425, 4.001, 20.011], ["Ti", 1.424, 4.956, 20.016], ["Ti", 4.146, 5.912, 20.025], ["Ti", 6.871, 6.873, 20.024], ["Ti", 1.873, 7.836, 20.016], ["Ti", 4.618, 8.803, 20.001], ["Ti", 0.788, 11.108, 22.301], ["Ti", 3.557, 12.084, 22.28], ["Ti", 6.335, 13.061, 22.268], ["Ti", 1.386, 0.456, 22.277], ["Ti", 4.159, 1.426, 22.295], ["Ti", 6.925, 2.401, 22.317], ["Ti", 1.955, 3.378, 22.331], ["Ti", 4.711, 4.344, 22.337], ["Ti", 7.465, 5.31, 22.342], ["Ti", 2.48, 6.277, 22.349], ["Ti", 5.23, 7.241, 22.347], ["Ti", 0.246, 8.209, 22.336], ["Ti", 3.002, 9.176, 22.325], ["Ti", 5.76, 10.14, 22.316], ["Ti", 7.471, 9.812, 24.627], ["Ti", 2.505, 10.788, 24.607], ["Ti", 5.265, 11.765, 24.59], ["Ti", 0.287, 12.734, 24.583], ["Ti", 3.047, 0.115, 24.589], ["Ti", 5.814, 1.081, 24.601], ["Ti", 0.845, 2.054, 24.615], ["Ti", 3.604, 3.026, 24.628], ["Ti", 6.362, 3.998, 24.642], ["Ti", 1.388, 4.971, 24.656], ["Ti", 4.149, 5.943, 24.668], ["Ti", 6.91, 6.916, 24.667], ["Ti", 1.936, 7.882, 24.658], ["Ti", 4.701, 8.844, 24.645], ["Ti", 0.853, 11.137, 26.912], ["Ti", 3.612, 12.1, 26.91], ["Ti", 6.364, 13.062, 26.911], ["Ti", 1.376, 0.451, 26.909], ["Ti", 4.124, 1.418, 26.911], ["Ti", 6.875, 2.389, 26.923], ["Ti", 1.898, 3.358, 26.936], ["Ti", 4.655, 4.322, 26.946], ["Ti", 7.416, 5.291, 26.959], ["Ti", 2.45, 6.268, 26.975], ["Ti", 5.228, 7.243, 26.984], ["Ti", 0.278, 8.216, 26.973], ["Ti", 3.052, 9.186, 26.954], ["Ti", 5.819, 10.161, 26.928], ["Ti", 7.583, 9.875, 29.25], ["Ti", 2.586, 10.811, 29.243], ["Ti", 5.32, 11.757, 29.24], ["Ti", 0.321, 12.711, 29.237], ["Ti", 3.044, 0.088, 29.229], ["Ti", 5.768, 1.051, 29.23], ["Ti", 0.768, 2.013, 29.24], ["Ti", 3.514, 2.979, 29.258], ["Ti", 6.265, 3.956, 29.283], ["Ti", 1.302, 4.924, 29.299], ["Ti", 4.104, 5.882, 29.306], ["Ti", 6.946, 6.875, 29.307], ["Ti", 2.054, 7.891, 29.308], ["Ti", 4.838, 8.897, 29.285], ["Ti", 1.085, 11.223, 31.589], ["Ti", 3.795, 12.177, 31.574], ["Ti", 6.488, 13.129, 31.567], ["Ti", 1.431, 0.494, 31.567], ["Ti", 4.096, 1.44, 31.568], ["Ti", 6.764, 2.39, 31.573], ["Ti", 1.707, 3.336, 31.583], ["Ti", 4.397, 4.281, 31.605], ["Ti", 7.118, 5.24, 31.619], ["Ti", 2.177, 6.215, 31.607], ["Ti", 5.077, 7.218, 31.551], ["Ti", 0.285, 8.267, 31.517], ["Ti", 3.225, 9.288, 31.567], ["Ti", 6.067, 10.267, 31.587], ["Mo", 5.328, 0.518, 33.811], ["Mo", 2.715, 13.189, 33.816], ["Mo", 0.108, 12.279, 33.827], ["Mo", 5.249, 11.376, 33.85], ["Mo", 2.683, 10.482, 33.882], ["Mo", 0.134, 9.572, 33.876], ["Mo", 5.324, 8.659, 33.856], ["Mo", 2.777, 7.751, 33.854], ["Mo", 0.226, 6.846, 33.873], ["Mo", 5.414, 5.934, 33.901], ["Mo", 2.861, 5.036, 33.888], ["Mo", 0.288, 4.144, 33.854], ["Mo", 5.428, 3.241, 33.835], ["Mo", 2.821, 2.335, 33.822], ["Mo", 0.209, 1.427, 33.813], ["Mo", 6.626, 13.187, 36.03], ["Mo", 4.045, 12.283, 36.041], ["Mo", 1.462, 11.375, 36.052], ["Mo", 6.613, 10.465, 36.064], ["Mo", 4.036, 9.559, 36.085], ["Mo", 1.468, 8.657, 36.104], ["Mo", 6.64, 7.759, 36.11], ["Mo", 4.076, 6.862, 36.102], ["Mo", 1.504, 5.957, 36.083], ["Mo", 6.659, 5.047, 36.072], ["Mo", 4.074, 4.136, 36.063], ["Mo", 1.493, 3.23, 36.047], ["Mo", 6.646, 2.325, 36.035], ["Mo", 4.062, 1.419, 36.03], ["Mo", 1.476, 0.514, 36.027], ["Mo", 0.184, 12.288, 38.281], ["Mo", 5.343, 11.385, 38.285], ["Mo", 2.768, 10.482, 38.292], ["Mo", 0.193, 9.577, 38.298], ["Mo", 5.349, 8.669, 38.3], ["Mo", 2.768, 7.757, 38.3], ["Mo", 0.188, 6.846, 38.302], ["Mo", 5.347, 5.938, 38.3], ["Mo", 2.773, 5.033, 38.294], ["Mo", 0.198, 4.129, 38.288], ["Mo", 5.354, 3.224, 38.284], ["Mo", 2.773, 2.319, 38.281], ["Mo", 0.192, 1.416, 38.278], ["Mo", 5.345, 0.515, 38.278], ["Mo", 2.764, 13.192, 38.279]]}, "run_times": ["r²SCAN relaxation of a bulk crystal, in our DFT code, 2 runs (1 to 2 atoms): 4 to 5 s each on 8 vCPUs (AMD EPYC).", "r²SCAN relaxation of the bulk crystals on their common plane lattice, in our DFT code (1 atoms): 38 s on 16 vCPUs (AMD EPYC).", "search for the stack's forms with the learned potentials PET-MAD-XS and PET-MAD, 2 runs (248 atoms): 1,011 to 1,334 s each on 16 vCPUs (AMD EPYC, Intel Xeon).", "r²SCAN relaxation of the stack, in our DFT code, 3 runs (248 atoms): 1,480 to 3,706 s each on 32 vCPUs (AMD EPYC, Intel Xeon).", "r²SCAN single point, in our DFT code, 4 runs (75 to 248 atoms): 52 to 534 s each on one H100.", "r²SCAN relaxation of one of the parted halves, in our DFT code, 2 runs (173 atoms): 63 to 67 s each on one H100.", "PBEsol relaxation of a bulk crystal, in our DFT code (1 atoms): 6 s on 8 vCPUs (AMD EPYC).", "PBEsol single point, in our DFT code, 3 runs (75 to 248 atoms): 27 to 220 s each on one H100.", "RPBE relaxation of a bulk crystal, in our DFT code (1 atoms): 6 s on 8 vCPUs (AMD EPYC).", "RPBE single point, in our DFT code, 3 runs (75 to 248 atoms): 30 to 86 s each on one H100.", "r²SCAN relaxation of one of the parted halves, in our DFT code (75 atoms): 328 s on 16 vCPUs (Intel Xeon).", "r²SCAN single point, in our DFT code, in which at least one calculation stopped for want of memory: 928 s on 16 vCPUs (Intel Xeon).", "PBEsol single point, in our DFT code, in which at least one calculation stopped for want of memory: 373 s on 16 vCPUs (Intel Xeon).", "RPBE single point, in our DFT code, in which at least one calculation stopped for want of memory: 384 s on 16 vCPUs (Intel Xeon).", "r²SCAN transmission in our DFT code (398 atoms): 254 s on one H100.", "PBEsol transmission in our DFT code (398 atoms): 202 s on one H100.", "LAK transmission in our DFT code (398 atoms): 340 s on one H100."]}